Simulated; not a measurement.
{"formula": "Ti5Bi", "space_group": "Cmmm", "property": "magnetic moments under pressure", "method": {"name": "r²SCAN, from cells of slightly less and more volume with the shape and atoms relaxed, at 0 K", "program": "dft", "known_error": "In our tests of r²SCAN on three strongly magnetic metals, the net moment's fall with pressure was within 12% of the measured one in two of them, but three times too small in YFe₂, and in 29 crystals whose d ln m/d ln V was 1 or more, another meta-GGA found no magnetic order in half, and typically differed by a factor of two in the rest."}, "notes": ["The values leave out spin–orbit coupling.", "The remaining notes are on the crystal's structure and ground state.", "r²SCAN can give a metal moments that are too large, or that the real one lacks, and can choose the wrong order."], "values": {"log_moment_slope_with_log_volume": 2.55, "hydrostatic_bulk_modulus_GPa": 100}, "structure": {"cell": {"a": 4.15, "b": 13.269, "c": 4.045}, "sites": [["Ti", "2a", 0, 0, 0], ["Ti", "4i", 0, 0.3243, 0], ["Ti", "4j", 0, 0.1764, 0.5], ["Bi", "2c", 0.5, 0, 0.5]], "relaxed_in": "r²SCAN", "starting_structure": "a calculated one from the Alexandria database"}, "ground_state": {"method": "r²SCAN", "program": "dft", "energy_above_hull_meV_per_atom": 19, "magnetic_order": "antiferromagnetic"}, "notes_on_the_results": {"notes": ["With 2% less and more volume (steps of 0.02 in ln V), and the shape and atoms relaxed, in the same magnetic order, the pressure changes by +2.09 and −1.92 GPa, which is a bulk modulus of 100 GPa. Each 1% of volume changes a by 0.26%, b by 0.30% and c by 0.44%.", "The integral of the spin density's size, which is 0.35 μB per atom, changes by −4.99% when squeezed and by +5.21% when stretched, so d ln m/d ln V is 2.55."]}, "run_times": {"this_property": ["r²SCAN relaxation in a fixed cell, 9 runs (12 atoms, 360 k-points, spin-polarised): from 23 s (1 step) to 61 s (4 steps) on 16 vCPUs (AMD EPYC), summing to 5.6 min."]}}